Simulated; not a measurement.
{"molecule": "CoCl2(C2H4)", "what": "The cross section and rate for the ionisation of dichloro(ethylene)cobalt by electrons, with its polarisability, in the gas", "formula": "C2H4Cl2Co", "ligands": {"C2H4": "ethylene"}, "about": "Each species is calculated as one molecule in vacuum, in its lowest form found. Molecules are chosen to fill series, and some have never been made.", "series": ["The ions of MCl2(C2H4), in the gas", "The ions of CoCl2L (L neutral), in the gas"], "method": {"structure": "The lowest form found of the neutral, a quartet, from starts that the learned potential OrbMol-v2 proposed. It was relaxed in ωB97X-D3(BJ), in PySCF.", "cross_section": "The binary-encounter-Bethe (BEB) model of Kim and Rudd (Phys. Rev. A 50, 3954), a formula with no fitted constant, on the binding and kinetic energies of Hartree–Fock orbitals from PySCF 2.15.1. Those are in def2-TZVP. The level with the largest share (48%) of the orbital that ωB97X-D3(BJ)'s ion lacks is moved to ωB97M-V's vertical ionisation energy, as is any that lies above that, and the others keep Hartree–Fock's energies, which are often too deep. The rates depend strongly on those levels, so they're rougher than the peak. It's the total over all the ions that a collision gives, but leaves out excitation followed by autoionisation. Orbitals of like energies are listed together. Atoms beyond Ne have that basis uncontracted, and SBKJC core potentials, after Huo and Kim (Chem. Phys. Lett. 319, 576). Ionisation from those cores is left out.", "on_G₀W₀'s_levels": "The same sum, on ωB97X-D3(BJ)'s orbitals in that basis, with their binding energies from PySCF's G₀W₀ (density-fitted, by analytic continuation), and with no level moved. Each estimates a band of the photoelectron spectrum, without spin–orbit coupling, though beyond about 20 eV a real band often breaks up into satellites. Levels that DFT puts deeper than 40 eV only keep DFT's energies, and are marked so. A level's make-up is Löwdin's, in the free atoms' orbitals. Each spin has levels of its own, which only roughly stand for the ion's multiplets.", "dipole_and_polarisability": "ωB97M-V without its VV10 term, in PySCF, with all electrons in x2c-TZVPPall and diffuse functions. The polarisability is the electronic part alone, from the dipole in small static fields."}, "checks_against_measurements": ["On 1 measured peak cross section of a transition metal's compound, BEB on Hartree–Fock's levels is off by 0.30 Å² (2.0%), but that is too few to judge. BEB on G₀W₀'s levels is off by 9.7%.", "The rates, and the cross sections away from the peak, aren't checked.", "On 23 measured first photoelectron bands of transition metals' compounds (mostly closed shells), G₀W₀ is off by a mean of 0.25 eV (2.6%) and at most 0.7 eV, which passes the limit of 5% that was set beforehand. Their deeper levels aren't checked.", "On 16 measured polarisabilities (of hydrides, halides, three metallocenes and OsO4), ωB97M-V is off by a mean of 0.31 Å³ (3.6%), which passes the limit of 6% that was set beforehand, as do its trends. It had no case like this one, so this counts as unchecked."], "vertical_ionisation_energy_eV": {"ωB97M-V": 9.81, "PBE0-D3(BJ)": 9.44, "r²SCAN-D4": 8.97, "B2GP-PLYP-D3(BJ)": 9.71, "CCSD(T)": 9.63}, "Hartree–Fock_orbitals_[binding_eV,kinetic_eV,electrons]": [[11.3, 39.4, 2], [11.6, 31.1, 3], [11.8, 24.4, 1], [11.9, 22.1, 2], [12.5, 25.9, 2], [12.6, 29.4, 1], [12.8, 27.4, 1], [14.1, 28.2, 2], [15.5, 34.0, 1], [15.6, 29.7, 1], [16.4, 196.1, 1], [16.6, 181.7, 1, "moved to the ionisation energy"], [17.8, 37.4, 2], [19.0, 115.3, 1], [19.2, 215.7, 1], [19.4, 27.9, 1], [19.6, 130.4, 1], [20.8, 211.4, 3], [23.4, 35.5, 2], [28.2, 15.6, 3], [28.5, 20.1, 1], [30.3, 40.1, 2], [78.3, 113.9, 3], [88.4, 116.3, 3], [122.4, 60.1, 1], [130.8, 60.9, 1], [307.5, 435.9, 4]], "BEB_cross_section_Å²": {"10 eV": 0.00331, "12 eV": 0.18, "15 eV": 1.86, "20 eV": 4.9, "30 eV": 9.22, "50 eV": 13.0, "70 eV": 13.8, "100 eV": 13.5, "200 eV": 11.0, "500 eV": 6.66, "1000 eV": 4.11}, "its_peak": {"eV": 76, "Å²": 13.8}, "BEB_rate_coefficient_for_Maxwellian_electrons_m³_per_s": {"kT = 2 eV": {"value": 2.4e-16, "with_the_methods'_highest_and_lowest_ionisation_energies": [2.4e-16, 2.6e-16]}, "kT = 3 eV": {"value": 2.4e-15, "with_the_methods'_highest_and_lowest_ionisation_energies": [2.4e-15, 2.4e-15]}, "kT = 5 eV": {"value": 1.7e-14, "with_the_methods'_highest_and_lowest_ionisation_energies": [1.7e-14, 1.7e-14]}, "kT = 10 eV": {"value": 9.2e-14, "with_the_methods'_highest_and_lowest_ionisation_energies": [9.2e-14, 9.3e-14]}}, "on_G₀W₀'s_levels": {"G₀W₀_levels_[binding_eV,kinetic_eV,electrons,make-up]": [[10.2, 87.4, 1, "68% Cl 3p, 30% Co 3d"], [10.5, 61.8, 1, "63% Cl 3p, 22% C 2p"], [10.7, 65.7, 1, "76% Cl 3p, 22% Co 3d"], [10.8, 48.5, 2, "92% Cl 3p"], [11.3, 25.5, 2, "94% Cl 3p"], [11.5, 24.5, 1, "97% Cl 3p"], [11.6, 45.2, 1, "86% Cl 3p"], [11.9, 33.9, 1, "81% Cl 3p"], [11.9, 145.3, 1, "69% Co 3d, 26% Cl 3p"], [12.0, 29.4, 1, "93% Cl 3p"], [12.2, 72.5, 1, "41% Cl 3p, 29% Co 3d"], [12.4, 93.2, 1, "39% Co 3d, 36% C 2p"], [13.0, 87.2, 1, "42% C 2p, 30% Co 3d"], [13.4, 203.1, 1, "92% Co 3d"], [13.5, 49.6, 1, "48% Cl 3p, 23% C 2p"], [14.0, 139.0, 1, "61% Co 3d"], [14.4, 53.6, 1, "45% C 2p, 39% H 1s"], [14.6, 31.1, 1, "50% C 2p, 45% H 1s"], [14.6, 193.1, 2, "87% Co 3d"], [15.1, 164.4, 1, "73% Co 3d"], [16.4, 35.4, 1, "69% C 2p, 25% H 1s"], [16.4, 54.3, 1, "60% C 2p, 23% H 1s"], [17.9, 26.3, 1, "66% C 2p, 27% H 1s"], [17.9, 30.0, 1, "65% C 2p, 26% H 1s"], [21.2, 35.3, 1, "35% H 1s, 35% C 2s"], [21.2, 35.6, 1, "35% C 2s, 35% H 1s"], [24.0, 15.9, 3, "95% Cl 3s"], [24.2, 17.5, 1, "87% Cl 3s"], [26.3, 40.5, 2, "64% C 2s, 20% H 1s"], [69.1, 113.8, 3, "100% Co 3p", "DFT's"], [73.3, 115.5, 3, "100% Co 3p", "DFT's"], [107.3, 59.9, 1, "99% Co 3s", "DFT's"], [111.3, 60.5, 1, "99% Co 3s", "DFT's"], [281.4, 435.4, 4, "99% C 1s", "DFT's"]], "BEB_cross_section_Å²": {"12 eV": 0.388, "15 eV": 2.14, "20 eV": 5.24, "30 eV": 9.81, "50 eV": 13.8, "70 eV": 14.8, "100 eV": 14.7, "200 eV": 12.2, "500 eV": 7.49, "1000 eV": 4.64}, "its_peak": {"eV": 80, "Å²": 14.9}, "BEB_rate_coefficient_for_Maxwellian_electrons_m³_per_s": {"kT = 2 eV": 3e-16, "kT = 3 eV": 2.7e-15, "kT = 5 eV": 1.9e-14, "kT = 10 eV": 9.9e-14}, "agreement": "Its first level, at 10.22 eV, is 4% above ωB97M-V's vertical ionisation energy. Its peak is 8% above that on Hartree–Fock's levels, and its rate at kT = 3 eV is 15% above theirs."}, "in_ωB97M-V": {"dipole_moment_D": 4.19, "mean_polarisability_Å³": 12.0}, "atoms_in_ωB97X-D3(BJ)_Å": "Co 0.000 0.000 0.000; Cl 0.912 0.498 1.876; Cl -1.189 -1.252 -1.275; C 1.413 1.190 -1.521; C 0.292 1.919 -1.403; H 1.521 0.452 -2.310; H 2.261 1.355 -0.864; H 0.207 2.694 -0.647; H -0.537 1.791 -2.091", "run_times": ["ωB97X-D3(BJ) relaxations of a neutral species, with its vibrations, and its single points in four functionals and with spin–orbit coupling, and its ions at that structure, its Hartree–Fock orbitals and its dipole in small fields, in PySCF (9 atoms): 2,074 s on 4 vCPUs (Intel Xeon).", "ωB97X-D3(BJ) single points of a neutral and its cation, with the neutral's Hartree–Fock orbitals and G0W0 levels, in PySCF (9 atoms): 199 s on 4 vCPUs (AMD EPYC)."]}